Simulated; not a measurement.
{"material": "Ba on AlP(110)", "family": "semiconductors under one contact", "design": {"semiconductor": "AlP", "face": "(110)", "contact": "Ba"}, "name": "Ba on AlP(110)", "semiconductor": "AlP", "semiconductor_face": "(110)", "contact": "Ba", "contact_structure": "bcc", "contact_space_group": "Im-3m", "spin": "none, so any magnetic order is left out", "terminating_element": null, "segregated_element": null, "method": "Periodic cells of alternating semiconductor and contact, each with two interfaces and its own orientation of the contact, which takes the strain. The learned potential PET-MAD chose each cell's endings and arrangement. Our DFT code then relaxed all but the semiconductor's middle in r²SCAN (PAW, 480 eV). A barrier joins r²SCAN's Fermi level to the bulk's HSE06 band edges through the electrostatic potential in that middle, with spin–orbit coupling in the valence edge. It and the interface energy are means of the cell's two interfaces. The interface energy is against the bulk semiconductor and the strained contact, whose strain energy is the learned potential's, at the chemical potentials given, which are in the middle of any range that is left free, and against the pure element for any added atoms. That with no reservoir has each cell at the potentials that favour it least, of those that the two crystals allow. A relaxation has settled once its forces are under 0.12 eV/Å and the next step promises under 0.03 eV, or once they are under 0.35 eV/Å and two steps have gained under 0.03 eV.", "check_against_measurements": {"summary": "The calculated electron barriers were compared with 84 published values, for cleanly laid metals and a few silicides on 16 semiconductors, and their difference between two semiconductors under one contact was 0.42 eV off (root mean square), or 0.38 eV without two partly finished cases. Diamond, SiC, GaN and ZnO were then set aside, as their barriers had been 0.6 to 1.2 eV off in separate checks of changing the contact, and on the other eleven it was 0.30 eV off, against 0.58 eV for predicting none, with barriers that were 0.16 eV too low on average, and nearly 0.4 eV on ZnS, ZnTe and CdTe. The difference between two contacts on one III–V crystal was worse than predicting none, and so was that between two nitrides or other such compounds on Si or Ge. On Ge, counting a later comparison, six of the seven contacts that were calculated under 0.35 eV measure 0.49 to 0.60. The ordered alloys, InAs, GaSb, AlSb, AlP, BP, BAs, BeTe, CdSe, the polar faces of CdS, compound contacts on any of these but Si and Ge, hole barriers, interface energies and the effect of changing the face are unchecked.", "properties": {"electron barrier": {"bar": "missed, with an error in a change of 0.42 eV, against a bar of 0.40 and 1.50 for predicting no change, once two partly finished cases are counted", "least_change_taken_as_resolved": "0.45 eV"}}, "failed": {"a barrier's change between two contacts on one III–V crystal": "an error in a change of 0.22 eV, against a bar of 0.40 and 0.17 for predicting no change", "a barrier's change between two nitrides or other such compounds on Si or Ge": "an error in a change of 0.36 eV, against a bar of 0.40 and 0.26 for predicting no change"}}, "notes": ["every interface is clean and at 0 K; the search lets the outer 3 to 4 Å of each crystal mix, which for a reactive metal can take up most or all of the contact, as that may be only 11 Å thick", "the search is short and can miss the lowest arrangement, and the barriers have no image lowering or band bending", "the k-mesh is shifted to leave out the zone's centre, so states at a band's very edge aren't sampled; a negative barrier means that the Fermi level lies in the band, and its size is rough", "VASP supplied the band edges' small steps from the k-mesh to the true extrema, and the spin–orbit shift"], "caution": "Some of these results are doubtful; see the notes after them.", "electron_barrier_eV": 0.43, "hole_barrier_eV": 1.83, "hse06_band_gap_eV": 2.26, "interface_energy_J_per_m2": -1.23, "interface_energy_with_no_reservoir_J_per_m2": -0.66, "values_are": "means over the cells", "cells_without_a_result": 0, "barrier_standard_error_eV": 0.14, "barrier_standard_error_is": "from the 0.14 eV by which such a contact's cells usually scatter", "chemical_potentials_against_the_elements_eV": {"Al": -0.75, "P": -0.75, "Ba": 0.0}, "cells": [{"contact_face": "(110)", "contact_strains_percent": [-6.5, -6.5], "area_angstrom2": 63.5, "formula": "Al35Ba22P41", "electron_barrier_eV": 0.43, "hole_barrier_eV": 1.83, "interface_energy_J_per_m2": -1.23, "depth_of_the_deepest_atom_whose_bonding_differs_from_the_bulks_angstrom": 3.8, "k_mesh": [4, 4, 1], "largest_force_eV_per_angstrom": 0.095, "relaxation_settled": true, "thickest_mixed_layer_angstrom": 5.5, "contact_atoms": 22, "contact_atoms_over_3.6_angstrom_from_the_semiconductors": 4, "structure_from_the_learned_potential": {"lattice_angstrom": [[3.869, 5.472, 0.0], [-7.738, 5.472, 0.0], [-2.609, 0.004, 43.357]], "species": ["P", "P", "Al", "Ba", "Ba", "Ba", "P", "Ba", "Ba", "Ba", "P", "P", "P", "Al", "Al", "Al", "Al", "Al", "Al", "P", "P", "P", "Al", "P", "Al", "P", "Al", "P", "Al", "P", "Al", "P", "Al", "P", "Al", "P", "Al", "P", "Al", "P", "Al", "P", "Al", "P", "Al", "P", "Al", "P", "Al", "P", "Al", "P", "Al", "P", "Al", "P", "Al", "P", "Al", "P", "Al", "P", "Al", "P", "P", "P", "P", "Al", "Al", "Al", "Al", "Al", "Al", "P", "Al", "P", "P", "P", "Ba", "Ba", "Ba", "Ba", "P", "P", "P", "P", "Ba", "Ba", "Ba", "Ba", "Ba", "Ba", "Ba", "Ba", "Ba", "Ba", "Ba", "Ba"], "cartesian_positions_angstrom": [[2.297, 5.149, -17.104], [-2.66, 7.89, -16.05], [-5.044, 8.316, -16.263], [-0.55, 5.489, -15.711], [-4.375, 4.842, -15.549], [-0.396, 1.37, -14.822], [-2.133, 4.732, -13.22], [-3.816, 7.43, -12.826], [-0.023, 7.871, -12.261], [-0.091, 3.897, -11.028], [-5.795, 6.988, -9.901], [1.941, 6.798, -9.986], [-1.932, 6.952, -9.891], [0.026, 0.34, -9.289], [-3.861, 5.869, -9.271], [-0.001, 6.278, -8.618], [-5.82, 8.224, -7.791], [-2.059, 2.619, -7.812], [-1.882, 8.201, -7.805], [-0.073, 4.044, -7.772], [-3.872, 4.166, -7.741], [-3.852, 9.567, -7.742], [-3.864, 5.502, -5.763], [-1.929, 6.857, -5.839], [-7.726, 5.472, -5.771], [-5.803, 6.86, -5.851], [-0.006, 5.447, -5.79], [-1.924, 1.342, -5.819], [-1.935, 8.208, -3.869], [-3.869, 4.104, -3.869], [1.935, 2.736, -3.869], [-3.869, 9.576, -3.869], [-1.935, 2.736, -3.869], [0.0, 4.104, -3.869], [-3.869, 5.472, -1.935], [-1.935, 6.84, -1.935], [-7.738, 5.472, -1.935], [-5.804, 6.84, -1.935], [0.0, 5.472, -1.935], [-1.935, 1.368, -1.935], [-1.935, 8.208, 0.0], [-3.869, 4.104, 0.0], [-5.804, 8.208, 0.0], [-3.869, 9.576, 0.0], [-1.935, 2.736, 0.0], [0.0, 4.104, 0.0], [-3.869, 5.472, 1.935], [-1.935, 6.84, 1.935], [-7.738, 5.472, 1.935], [-5.804, 6.84, 1.935], [0.0, 5.472, 1.935], [-1.935, 1.368, 1.935], [-1.935, 8.208, 3.869], [-3.869, 4.104, 3.869], [-5.804, 8.208, 3.869], [-3.869, 9.576, 3.869], [-1.935, 2.736, 3.869], [0.0, 4.104, 3.869], [-3.883, 5.408, 5.813], [-1.985, 6.843, 5.877], [-7.747, 5.48, 5.79], [-5.79, 6.786, 5.745], [-0.01, 5.557, 5.721], [-1.937, 1.404, 5.87], [0.099, 4.1, 7.52], [-3.838, 9.593, 7.758], [-3.943, 4.069, 7.835], [-5.681, 8.121, 7.646], [-1.868, 2.832, 7.782], [-1.958, 8.074, 7.931], [-4.373, 5.952, 9.263], [-0.427, 4.733, 9.671], [3.43, 5.3, 9.75], [-2.098, 6.594, 10.004], [1.194, 2.169, 10.045], [-1.288, 2.255, 10.114], [-6.021, 5.497, 10.969], [1.624, 4.31, 11.02], [-4.242, 3.052, 12.15], [-4.429, 7.468, 13.045], [-0.739, 4.47, 13.228], [-0.476, 0.567, 13.166], [-2.135, 9.66, 14.666], [-3.833, 4.955, 14.86], [0.723, 6.662, 14.715], [0.864, 2.599, 15.131], [-5.605, 6.101, 17.134], [2.316, 4.766, 16.626], [-1.796, 3.204, 16.738], [-1.688, 7.297, 16.512], [0.197, 1.98, 20.78], [0.221, 6.054, 20.521], [-3.632, 4.716, 20.738], [-3.646, 8.817, 20.741], [-1.729, 3.318, 24.212], [-1.576, 7.429, 24.454], [-5.62, 6.298, 24.394], [2.176, 4.563, 24.608]]}, "structure_relaxed_in_r2scan": {"lattice_angstrom": [[3.869, 5.472, 0.0], [-7.738, 5.472, 0.0], [-2.351, -0.215, 42.83]], "species": ["P", "P", "Al", "Ba", "Ba", "Ba", "P", "Ba", "Ba", "Ba", "P", "P", "P", "Al", "Al", "Al", "Al", "Al", "Al", "P", "P", "P", "Al", "P", "Al", "P", "Al", "P", "Al", "P", "Al", "P", "Al", "P", "Al", "P", "Al", "P", "Al", "P", "Al", "P", "Al", "P", "Al", "P", "Al", "P", "Al", "P", "Al", "P", "Al", "P", "Al", "P", "Al", "P", "Al", "P", "Al", "P", "Al", "P", "P", "P", "P", "Al", "Al", "Al", "Al", "Al", "Al", "P", "Al", "P", "P", "P", "Ba", "Ba", "Ba", "Ba", "P", "P", "P", "P", "Ba", "Ba", "Ba", "Ba", "Ba", "Ba", "Ba", "Ba", "Ba", "Ba", "Ba", "Ba"], "cartesian_positions_angstrom": [[1.982, 5.308, -16.412], [-2.821, 8.083, -15.499], [-5.24, 8.5, -15.596], [-0.515, 6.035, -14.646], [-4.476, 4.969, -15.167], [-0.418, 1.171, -13.98], [-2.207, 3.707, -13.468], [-3.772, 7.777, -12.316], [-0.144, 9.158, -10.936], [0.102, 3.852, -10.933], [-5.794, 6.893, -9.91], [1.99, 6.901, -9.871], [-1.91, 6.654, -9.938], [0.041, -0.144, -10.036], [-3.879, 6.207, -8.706], [0.05, 6.278, -8.661], [-5.707, 8.18, -7.828], [-1.92, 2.689, -7.802], [-1.978, 8.106, -7.799], [0.053, 4.096, -7.714], [-3.891, 4.058, -7.732], [-3.819, 9.623, -7.865], [-3.885, 5.488, -5.807], [-1.925, 6.82, -5.8], [-7.719, 5.448, -5.852], [-5.815, 6.863, -5.833], [0.026, 5.488, -5.769], [-1.899, 1.373, -5.819], [-1.935, 8.208, -3.869], [-3.869, 4.104, -3.869], [1.935, 2.736, -3.869], [-3.869, 9.576, -3.869], [-1.935, 2.736, -3.869], [0.0, 4.104, -3.869], [-3.869, 5.472, -1.935], [-1.935, 6.84, -1.935], [-7.738, 5.472, -1.935], [-5.804, 6.84, -1.935], [0.0, 5.472, -1.935], [-1.935, 1.368, -1.935], [-1.935, 8.208, 0.0], [-3.869, 4.104, 0.0], [-5.804, 8.208, 0.0], [-3.869, 9.576, 0.0], [-1.935, 2.736, 0.0], [0.0, 4.104, 0.0], [-3.869, 5.472, 1.935], [-1.935, 6.84, 1.935], [-7.738, 5.472, 1.935], [-5.804, 6.84, 1.935], [0.0, 5.472, 1.935], [-1.935, 1.368, 1.935], [-1.935, 8.208, 3.869], [-3.869, 4.104, 3.869], [-5.804, 8.208, 3.869], [-3.869, 9.576, 3.869], [-1.935, 2.736, 3.869], [0.0, 4.104, 3.869], [-3.878, 5.388, 5.84], [-1.993, 6.849, 5.868], [-7.736, 5.474, 5.806], [-5.779, 6.783, 5.737], [-0.014, 5.576, 5.723], [-1.919, 1.405, 5.852], [0.104, 4.124, 7.51], [-3.829, 9.598, 7.767], [-3.932, 4.015, 7.818], [-5.679, 8.13, 7.644], [-1.848, 2.833, 7.775], [-1.979, 8.034, 7.959], [-4.258, 5.936, 9.216], [-0.37, 4.712, 9.696], [3.473, 5.297, 9.763], [-2.022, 6.533, 10.012], [1.217, 2.181, 10.002], [-1.274, 2.263, 10.094], [-5.967, 5.538, 10.899], [1.69, 4.274, 11.026], [-4.194, 3.078, 12.068], [-4.389, 7.494, 13.091], [-0.698, 4.503, 13.228], [-0.44, 0.672, 13.112], [-2.249, 9.629, 14.564], [-3.97, 4.863, 14.836], [0.766, 6.696, 14.626], [0.891, 2.609, 15.16], [-5.537, 6.137, 17.16], [2.449, 4.826, 16.526], [-1.745, 3.311, 16.691], [-1.5, 7.466, 16.541], [0.145, 2.126, 20.691], [0.171, 6.161, 20.526], [-3.685, 4.801, 20.832], [-3.69, 8.934, 20.844], [-1.772, 3.281, 24.31], [-1.673, 7.274, 24.512], [-5.679, 6.334, 24.344], [2.137, 4.58, 24.728]]}}], "notes_on_the_results": {"notes": ["in cell 1 the two interfaces together are rich in the semiconductor's anions, as the search could choose among a face's endings and add atoms; a real contact with fewer to draw on could have another barrier", "in its cell the two crystals have mixed, so the interface isn't abrupt: the barrier there is that of the mixed layer found, and not of the contact's own crystal and face, and the interface energy includes the heat of that reaction, as far as this thin cell and short search let it go", "the search could add or remove atoms at the chemical potentials given, as if from a reservoir, and the interface energy includes what that gained; had the two crystals been their only source, with pure elements left over, the same cells would give −0.66 J/m², or less if those elements reacted in turn"]}, "run_times": ["structure search with the learned potential PET-MAD (98 atoms): 279 s on 16 vCPUs (AMD EPYC).", "r²SCAN relaxation in our DFT code (98 atoms): 359 s on 16 vCPUs (Intel Xeon).", "r²SCAN single point in our DFT code (98 atoms): 338 s on 16 vCPUs (Intel Xeon)."]}